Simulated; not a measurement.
{"formula": "LiSb(BO3)2", "space_group": "P2_1/c", "property": "spin–orbit splittings at the band edges", "method": {"name": "r²SCAN with spin–orbit coupling", "program": "dft", "known_error": "In our tests on 11 semiconductors with no atom heavier than tellurium, r²SCAN's split-off energies were typically 5% under the measured ones (in Carrier and Wei, arXiv:cond-mat/0403409), while its gaps are usually too narrow, and its spin splittings have had only one test against measurement (Sakano et al., arXiv:1205.3005)."}, "notes": ["The bands, and so the gap, were made self-consistent with spin–orbit coupling, with no atom moved.", "The crystal has an inversion, which with time reversal keeps every level twofold, so no band's spins are split.", "Coordinates of k are in the reciprocal axes of the conventional cell.", "The remaining notes are on the crystal's structure and ground state.", "The gap in r²SCAN is typically 20 to 30% too narrow, by our tests."], "structure": {"cell": {"a": 4.485, "b": 5.71, "c": 8.7, "beta": 117.87}, "sites": [["Li", "2a", 0, 0, 0], ["Sb", "2d", 0.5, 0, 0.5], ["B", "4e", 0.229, 0.1381, 0.7396], ["O", "4e", 0.0741, 0.6785, 0.9058], ["O", "4e", 0.264, 0.2027, 0.9004], ["O", "4e", 0.5014, 0.5491, 0.7742]], "relaxed_in": "r²SCAN", "starting_structure": "a calculated one from the Open Quantum Materials Database"}, "values": {"r²SCAN_gap_without_the_coupling_eV": 4.3, "r²SCAN_gap_with_the_coupling_eV": 4.31, "valence_top_at": "near k = (0, 0.42, 0)", "conduction_bottom_at": "zone-boundary point k = (0.5, 0, 0)", "valence_spin_splitting_meV": 0, "valence_spin_splitting_coefficient_α_eV_Å": 0, "conduction_spin_splitting_meV": 0, "conduction_spin_splitting_coefficient_α_eV_Å": 0}, "ground_state": {"method": "r²SCAN", "program": "dft", "energy_above_hull_meV_per_atom": 39, "magnetic_order": "none"}, "notes_on_the_results": {"notes": ["Without the coupling, neither edge is a threefold level that lies clear of the other bands, so no split-off energy is given."]}, "run_times": {"this_property": ["r²SCAN+SOC single point with band energies (20 atoms, 48 k-points, with a search for the band edges over many further k-points): 13 s on 16 vCPUs (Intel Xeon)."]}}